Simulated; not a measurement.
{"material": "amorphous Si₅₁Al₃₀La₁₉ oxynitride with 39% N", "family": "silicate, aluminate and oxynitride glasses", "design": {"Al": 30, "Mg": 0, "Sr": 0, "La": 19, "Y": 0, "Sc": 0, "Ta": 0, "Ti": 0, "nitrogen": 39}, "nominal_atomic_percent": {"Si": 20.66, "Al": 12.15, "La": 7.7, "O": 36.29, "N": 23.2}, "method": "A learned potential (a NEP fitted to r²SCAN) cooled 16 melts of about 400 atoms from 3827 K at 7 K/ps in LAMMPS. Anions were kept from pairing in the melts, and any percentage of N in the name is of the anions. The densities and neighbours are the potential's, at 300 K, over the 16 that stayed amorphous. The mean coordination counts the anions around a cation, which lie within 2.4 Å of Al, 3.2 Å of La and 2.1 Å of Si, or 0.1 Å more for nitrogen. The neighbours are counted in the same way. The rest are means over small cells, which the potential quenched faster. r²SCAN in the DFT code relaxed the atoms without spin, in a cell whose volume the potential had set, and HSE06 was run on the result. A gap lies between a cell's highest filled and lowest empty levels at Γ, so tail and defect states count. The formation energy is from the elements' crystals and O₂ and N₂ molecules, with no correction. The quench is many orders of magnitude faster than any real melt's, and the glass has no hydrogen or pores, so a deposited film may be denser or lighter. This composition may crystallise, unmix or lose nitrogen when it is really melted.", "check_against_measurements": {"summary": "This method's density was compared with 56 measurements on bulk silicate, aluminate and oxynitride glasses, of which 23 were new after the potential's last refit. It was 4% low on average and 11% low at worst, in the only glass with Ta, and a change between two glasses was off by 3.7% (root mean square). Only one glass had Ti, and every one with nitrogen also had Mg, Sr, Sc, Y or La. The number density is the same quantity over the known mean mass, so it has the same errors. No deposited film was compared, and nor was any gap, formation energy or coordination number.", "properties": {"density": {"bar": "met", "least_change_taken_as_resolved": "8%"}, "number density": {"bar": "met", "least_change_taken_as_resolved": "8%"}}}, "density_g_per_cm3": {"mean": 3.708, "standard_error": 0.011}, "atoms_per_nm3": {"mean": 77.458, "standard_error": 0.217}, "mean_coordination": {"mean": 4.676, "standard_error": 0.01}, "formation_energy_ev_per_atom": {"mean": -2.36, "standard_error": 0.017}, "r2scan_gap_ev": {"mean": 3.048, "standard_error": 0.067}, "hse06_gap_ev": {"mean": 4.193, "standard_error": 0.075}, "each_glass_density_g_per_cm3": [3.643, 3.724, 3.762, 3.739, 3.716, 3.713, 3.723, 3.728, 3.685, 3.646, 3.636, 3.635, 3.726, 3.738, 3.766, 3.74], "neighbours": {"Al": {"O": {"number": 2.556, "distance_angstrom": 1.817}, "N": {"number": 1.623, "distance_angstrom": 1.891}}, "La": {"O": {"number": 4.99, "distance_angstrom": 2.605}, "N": {"number": 2.285, "distance_angstrom": 2.721}}, "Si": {"O": {"number": 1.85, "distance_angstrom": 1.657}, "N": {"number": 2.151, "distance_angstrom": 1.727}}}, "small_cells": {"asked": 6, "relaxed": 6, "with_hse06": 6, "whose_relaxation_ended_early": 0, "with_crystalline_order": 0}, "run_times": ["a learned potential's quench at 7 K/ps in LAMMPS, 4 melts to a run, 4 runs (400 atoms): 4,676 to 4,713 s each on 4 vCPUs (AMD EPYC).", "a learned potential's quench of 6 small cells in LAMMPS (79 atoms): 247 s on 4 vCPUs (AMD EPYC).", "r²SCAN relaxation, 6 runs (79 atoms): 23 to 71 s each on 16 vCPUs (AMD EPYC, Intel Xeon).", "r²SCAN single point, 6 runs (79 atoms): 6 to 14 s each on 16 vCPUs (AMD EPYC).", "HSE06 single point, 6 runs (79 atoms): 12 to 36 s each on 16 vCPUs (AMD EPYC, Intel Xeon)."]}